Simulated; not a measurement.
{"series": "CH₃ on the dangling bonds in a stack of Si₃N₄ on the polar faces of GaN", "what_changes": "the site", "about": "These values are gathered from the members' own records, and the series may have further members that aren't given here. A pair of members is compared in the methods that have both. The methods disagree on it if two put it in opposite orders, each by more than any stated margin, and it's otherwise too close to tell if one is within that margin. Signs are counted likewise. A percentage is null where the mean size is within the margin. Agreement between methods doesn't show that they're right.", "quantities": [{"quantity": "the binding energy against the free atoms or radicals, in eV, with the Fermi level at mid-gap in GaN", "methods_and_checks": ["Plane-wave PAW DFT, with waves that fade out about a cutoff of 510 eV and end at 561, the one k-point (¼, ¼, ¼) and 0.01 eV of Gaussian smearing. The meta-GGA r²SCAN and the screened hybrid HSE06 each relaxed all the atoms, at a fixed lattice. The learned potential PET-MAD proposed the forms. Each defect is in its lowest held charge, and a group such as OH is whole unless a note says otherwise. A layer's band edges are calculated apart, in the same functional on a k-mesh, and lined up by the potential at its inner atoms. They are the bulk material's, and lack a thin layer's confinement, though a monolayer's are those of the lone sheet. A crystal's have r²SCAN's shift from spin–orbit coupling, which nothing else has, and a glass's lie in the tails of its bands. Against 10 measured activation energies of H₂'s reaction with dangling bonds and of the H's loss, with zero-point terms, HSE06 was 0.35 eV off on average (16% of their size). That missed our marks, but beat predicting no change between like cases. The others' mean misses were: HISS 0.36 eV (17%), r²SCAN 0.39 eV (18%). At the Si and Ge of a channel, its barriers counted from H₂ in the gas were on average 0.33 eV too low (21%), and its energies to free an H atom 0.48 eV too high (18%). Some of the measured barriers count from H₂ dissolved in the oxide, which could move that first error by 0.1 eV (6%) either way. Those are all in Si, SiGe, SiC or SiO₂, and no other material's, passivant's or step's energy was checked. r²SCAN's anharmonic X–H stretches were on average 2.6% from 12 measured ones, some of them on free surfaces. That failed our check, as it did no better between like cases than predicting no change. Against 10 measured levels of dangling bonds at Si and SiC under SiO₂, HSE06 was 0.58 eV off on average (28% of the gap). That failed our check, as it did no better between like cases than predicting no change. On Si its +1/0 levels were on average 0.31 eV too low (28%), and its 0/−1 levels 0.13 eV too high (12%). On SiC those of a C adatom over a second-layer C, which may not be the measured centre, were 2.01 eV too high (62%). On the hollow site, which was tried afterwards, its +1/0 level was 0.43 eV too low (13%), and its 0/−1 level 0.92 eV too high (28%). Against 46 measured levels of main-group defects in bulk crystals, placed in the middle of such stacks' channels, HSE06 gave a value for 43, and was 0.13 eV off on average (7% of the gap). That missed our marks, but beat predicting no change between like cases. Against 24 measured levels of transition metals placed likewise, HSE06 was 0.18 eV off on average (13% of the gap). That passed our check. Against 9 measured levels in insulators, which are less surely assigned, HSE06 gave a value for 7, and was 0.54 eV off on average (8% of the insulator's calculated gap), mostly too low. That missed our marks, but beat predicting no change between like cases. Against 36 measured valence offsets at insulators, HSE06 was 0.73 eV off on average (36% of their size), mostly too low. That missed our marks, but beat predicting no change between like cases. HSE06's isotropic hyperfine couplings were a median of 22% from 9 measured ones. That missed our marks, but beat predicting no change between like cases. For Si₃N₄ on the polar faces of GaN, the HSE06 barrier for holes from amorphous Si₃N₄ into GaN, at its (0001) face, is 0.10 eV (23%) over the median of 4 laboratories' measurements, which span 1.6 eV. For Si₃N₄ on the polar faces of GaN, the HSE06 barrier for holes from GaN into amorphous Si₃N₄, at its (000-1) face, is 0.51 eV (11% of the latter layer's calculated gap) under the median of 2 laboratories' measurements. At the nitride's K centre (a dangling bond on Si with three N behind it), HSE06 had the neutral's spin on that Si, as measured, at 6 of 6 sites, and the measured negative U at 2 of 6 sites (with no value at 1). The mean of its two levels was 1.22 eV too low (27% of the gap). This is no independent check. "], "members": [{"member": "a dangling bond on Ga, backed by three N, at H160, 0.6 Å into the GaN from interface 1, the Ga face, (0001), of GaN under Si₃N₄", "note": "At mid-gap HSE06 has the charge +1 when bare, and 0 with the passivant. The stack was built round an H atom at this site, so a larger passivant may have less room than one that was there as the insulator grew. Bare: In HSE06's charge −1 every held start rebonded, so that the defect left the site at which it was made, or spread into the glass. A level to a charge that stayed includes that rearrangement, which needn't be undone when the carrier returns. ", "HSE06": 0.46, "HISS": 0.61, "r²SCAN": 0.72}, {"member": "a dangling bond on Si, backed by three N, at H168, 1.0 Å into the amorphous Si₃N₄ from interface 2, the N face, (000-1), of GaN under Si₃N₄", "note": "At mid-gap HSE06 has the charge +1 when bare, and 0 with the passivant. The stack was built round an H atom at this site, so a larger passivant may have less room than one that was there as the insulator grew.", "HSE06": 1.12, "HISS": 1.44, "r²SCAN": 1.38}], "agreement": {"margin": 0.05, "all methods": {"on_each_member's_sign": {"agree": 2, "disagree": 0}, "on_each_pair's_order": {"agree": 1, "disagree": 0}}, "HISS against HSE06": {"on_each_member's_sign": {"agree": 2, "disagree": 0}, "on_each_pair's_order": {"agree": 1, "disagree": 0}, "mean_difference": 0.235, "mean_absolute_difference_as_percent_of_the_mean_size": 29.7, "mean_absolute_difference_in_changes_between_members_as_percent_of_their_mean_size": 25.8}, "r²SCAN against HSE06": {"on_each_member's_sign": {"agree": 2, "disagree": 0}, "on_each_pair's_order": {"agree": 1, "disagree": 0}, "mean_difference": 0.26, "mean_absolute_difference_as_percent_of_the_mean_size": 32.9, "mean_absolute_difference_in_changes_between_members_as_percent_of_their_mean_size": 0.0}}}, {"quantity": "the energy that passivation takes up, in eV, with atoms exchanged with their elements and the Fermi level at mid-gap in GaN", "methods_and_checks": ["Plane-wave PAW DFT, with waves that fade out about a cutoff of 510 eV and end at 561, the one k-point (¼, ¼, ¼) and 0.01 eV of Gaussian smearing. The meta-GGA r²SCAN and the screened hybrid HSE06 each relaxed all the atoms, at a fixed lattice. The learned potential PET-MAD proposed the forms. Each defect is in its lowest held charge, and a group such as OH is whole unless a note says otherwise. A layer's band edges are calculated apart, in the same functional on a k-mesh, and lined up by the potential at its inner atoms. They are the bulk material's, and lack a thin layer's confinement, though a monolayer's are those of the lone sheet. A crystal's have r²SCAN's shift from spin–orbit coupling, which nothing else has, and a glass's lie in the tails of its bands. Against 10 measured activation energies of H₂'s reaction with dangling bonds and of the H's loss, with zero-point terms, HSE06 was 0.35 eV off on average (16% of their size). That missed our marks, but beat predicting no change between like cases. The others' mean misses were: HISS 0.36 eV (17%), r²SCAN 0.39 eV (18%). At the Si and Ge of a channel, its barriers counted from H₂ in the gas were on average 0.33 eV too low (21%), and its energies to free an H atom 0.48 eV too high (18%). Some of the measured barriers count from H₂ dissolved in the oxide, which could move that first error by 0.1 eV (6%) either way. Those are all in Si, SiGe, SiC or SiO₂, and no other material's, passivant's or step's energy was checked. r²SCAN's anharmonic X–H stretches were on average 2.6% from 12 measured ones, some of them on free surfaces. That failed our check, as it did no better between like cases than predicting no change. Against 10 measured levels of dangling bonds at Si and SiC under SiO₂, HSE06 was 0.58 eV off on average (28% of the gap). That failed our check, as it did no better between like cases than predicting no change. On Si its +1/0 levels were on average 0.31 eV too low (28%), and its 0/−1 levels 0.13 eV too high (12%). On SiC those of a C adatom over a second-layer C, which may not be the measured centre, were 2.01 eV too high (62%). On the hollow site, which was tried afterwards, its +1/0 level was 0.43 eV too low (13%), and its 0/−1 level 0.92 eV too high (28%). Against 46 measured levels of main-group defects in bulk crystals, placed in the middle of such stacks' channels, HSE06 gave a value for 43, and was 0.13 eV off on average (7% of the gap). That missed our marks, but beat predicting no change between like cases. Against 24 measured levels of transition metals placed likewise, HSE06 was 0.18 eV off on average (13% of the gap). That passed our check. Against 9 measured levels in insulators, which are less surely assigned, HSE06 gave a value for 7, and was 0.54 eV off on average (8% of the insulator's calculated gap), mostly too low. That missed our marks, but beat predicting no change between like cases. Against 36 measured valence offsets at insulators, HSE06 was 0.73 eV off on average (36% of their size), mostly too low. That missed our marks, but beat predicting no change between like cases. HSE06's isotropic hyperfine couplings were a median of 22% from 9 measured ones. That missed our marks, but beat predicting no change between like cases. For Si₃N₄ on the polar faces of GaN, the HSE06 barrier for holes from amorphous Si₃N₄ into GaN, at its (0001) face, is 0.10 eV (23%) over the median of 4 laboratories' measurements, which span 1.6 eV. For Si₃N₄ on the polar faces of GaN, the HSE06 barrier for holes from GaN into amorphous Si₃N₄, at its (000-1) face, is 0.51 eV (11% of the latter layer's calculated gap) under the median of 2 laboratories' measurements. At the nitride's K centre (a dangling bond on Si with three N behind it), HSE06 had the neutral's spin on that Si, as measured, at 6 of 6 sites, and the measured negative U at 2 of 6 sites (with no value at 1). The mean of its two levels was 1.22 eV too low (27% of the gap). This is no independent check. "], "members": [{"member": "a dangling bond on Ga, backed by three N, at H160, 0.6 Å into the GaN from interface 1, the Ga face, (0001), of GaN under Si₃N₄", "note": "At mid-gap HSE06 has the charge +1 when bare, and 0 with the passivant. The stack was built round an H atom at this site, so a larger passivant may have less room than one that was there as the insulator grew. Bare: In HSE06's charge −1 every held start rebonded, so that the defect left the site at which it was made, or spread into the glass. A level to a charge that stayed includes that rearrangement, which needn't be undone when the carrier returns. ", "HSE06": 0.65, "HISS": 0.39, "r²SCAN": 0.38}, {"member": "a dangling bond on Si, backed by three N, at H168, 1.0 Å into the amorphous Si₃N₄ from interface 2, the N face, (000-1), of GaN under Si₃N₄", "note": "At mid-gap HSE06 has the charge +1 when bare, and 0 with the passivant. The stack was built round an H atom at this site, so a larger passivant may have less room than one that was there as the insulator grew.", "HSE06": -0.01, "HISS": -0.44, "r²SCAN": -0.28}], "agreement": {"margin": 0.05, "all methods": {"on_each_member's_sign": {"agree": 1, "disagree": 0, "too_close_to_tell": 1}, "on_each_pair's_order": {"agree": 1, "disagree": 0}}, "HISS against HSE06": {"on_each_member's_sign": {"agree": 1, "disagree": 0, "too_close_to_tell": 1}, "on_each_pair's_order": {"agree": 1, "disagree": 0}, "mean_difference": -0.345, "mean_absolute_difference_as_percent_of_the_mean_size": 104.5, "mean_absolute_difference_in_changes_between_members_as_percent_of_their_mean_size": 25.8}, "r²SCAN against HSE06": {"on_each_member's_sign": {"agree": 1, "disagree": 0, "too_close_to_tell": 1}, "on_each_pair's_order": {"agree": 1, "disagree": 0}, "mean_difference": -0.27, "mean_absolute_difference_as_percent_of_the_mean_size": 81.8, "mean_absolute_difference_in_changes_between_members_as_percent_of_their_mean_size": 0.0}}}]}